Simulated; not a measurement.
{"material": "amorphous SiO₂/largely crystalline HfO₂ with an oxide layer of 50% Lu and 50% Pm", "family": "dipole layers between amorphous silica and largely crystalline hafnia", "design": {"dopant": "Lu", "codopant": "Pm", "share": 50}, "added_cations_1e14_per_cm2": {"Lu": 3.63, "Pm": 3.63}, "method": "Learned potentials made this structure. NEP89 quenched the two films, and PET-MAD relaxed them, and then, with every mass set to 25 u, melted the middle of the stack at 5000 K, held it at 3200 K for 4.5 ps, cooled it to 1400 K in 9 ps and then to 100 K, and relaxed it. r²SCAN in our DFT code at 500 eV (PAW, Γ point, dipole correction) then relaxed it for up to 12 steps, towards 0.12 eV/Å. Atoms tagged 0 stayed where the potentials put them, and those tagged 2 moved as one body. The undoped stacks' and crystalline oxides' values were calculated beforehand in our DFT code, with the same PAW files. A threshold shift is the vacuum step of a blank, which is the same stack with a layer of HfO₂, less this stack's. The learned potential is poor for open 4f shells, so it melted La in place of Pm, and only the DFT relaxation tells the two apart. There Pm is trivalent, with its 4f electrons held in the core, so their levels are left out of the gap.", "check_against_measurements": "This method missed its check: for six elements, differences between mean shifts were 0.32 V off, where 0.25 was allowed and predicting no change gives 0.44. That supports a large change's direction, and not its size. The other quantities are unchecked. No measured shift was compared for Lu. No measured shift was compared for Pm.", "limits": "There is no silicon channel, gate metal or fixed charge, and the layer was put at the interface by hand. The potentials have no explicit long-range electrostatics. PET-MAD's energies favour large dipoles more than r²SCAN's do, so it probably exaggerates differences between layers. The slab's free faces can set its gap. The melt's height is fixed by an assumed volume for each oxide, which the added thickness mostly repeats.", "note": "This is one small glass. Its step scatters from glass to glass by 0.6 to 1.2 V, depending on the layer, so only the mean of many is a prediction. A state's shares are as our DFT code divides it among the atoms, and another division would give other shares.", "caution": "Some of these results are doubtful; see the notes after them.", "zero_of_the_shifts": "The blank only adds HfO₂ to HfO₂, which should shift nothing, yet its vacuum step lies 0.26 ± 0.05 V from that of the stack with no layer, for an unknown cause. So the zero of these shifts is unsure by about that much, and those from the blank were mostly more negative than the measured ones.", "threshold_shift_of_all_cells_V": {"mean": -0.48, "standard_error": 0.073, "cells": 127, "mean_from_the_stack_with_no_layer": -0.215}, "r2SCAN": {"vacuum_step_hafnia_less_silica_eV": -0.781, "slab_gap_eV": 3.959, "highest_filled_state_shares": {"Si": 0.0, "O": 0.94, "Hf": 0.05, "Pm": 0.0, "Lu": 0.01}, "lowest_empty_state_shares": {"Si": 0.0, "O": 0.4, "Hf": 0.6, "Pm": 0.0, "Lu": 0.0}, "threshold_shift_V": -0.763, "largest_force_left_eV_per_angstrom": 0.098, "dopants": {"Lu": {"effective_coordination_number": 4.41, "oxygen_bond_angstrom": 2.142, "share_of_its_oxygens_on_Si": 0.67, "share_of_its_oxygens_on_Hf": 0.2}, "Pm": {"effective_coordination_number": 5.74, "oxygen_bond_angstrom": 2.384, "share_of_its_oxygens_on_Si": 0.57, "share_of_its_oxygens_on_Hf": 0.48}}, "Si_O_Si_bridges": 40, "oxygens_on_one_Si": 16, "O_O_bonds": 0}, "structure_from_the_learned_potentials": {"cell_angstrom": [10.5, 10.5, 29.0], "elements": "Si O Si Si Si O O O O Si O O Si O O O O O Si O O Si O O Si Si O Si O Si O O O O Si O O Si O Si O O O Si Si O Si Si Si O Si O O O Si O O O O O O O O Si O O O O O Si O O Hf O Hf O O O O O O Hf O O O Hf Hf O Hf O O Hf Hf Hf O O Hf O Hf O O Hf Hf Hf O Hf O O O Hf O O Hf Hf Hf O O O O O O Hf O O Hf O O O O O O O O O O Hf O O Hf Hf O O O O Pm Lu O O O O O Pm O Lu O O Pm O O Lu O O Lu Pm", "tags": "00001001110001000001110011011001110110111000011011000011100110111100100022121212221221212222211121112112212222112212212112211122222111111211111111111111111111111111", "positions_angstrom": [[8.664, 9.329, 6.092], [10.185, 8.838, 6.031], [7.684, 6.596, 5.945], [7.259, 2.282, 8.371], [6.607, 10.248, 10.196], [2.057, 10.131, 6.013], [5.978, 1.662, 7.577], [8.809, 8.283, 12.143], [5.205, 7.266, 12.016], [2.746, 2.349, 8.951], [9.453, 3.037, 5.098], [3.985, 9.291, 7.488], [4.941, 5.082, 6.118], [10.412, 0.253, 9.053], [10.035, 4.465, 7.347], [1.264, 8.725, 8.077], [8.048, 9.364, 7.612], [1.68, 3.224, 8.144], [7.469, 8.053, 8.412], [0.334, 1.73, 16.366], [3.667, 7.516, 9.683], [7.85, 6.847, 15.657], [6.226, 5.941, 5.602], [8.746, 0.332, 5.482], [5.218, 4.351, 9.058], [4.227, 6.599, 10.934], [8.416, 2.32, 7.256], [0.736, 0.713, 10.396], [4.062, 3.215, 9.308], [5.539, 1.998, 6.032], [4.389, 0.881, 5.761], [0.468, 7.075, 11.517], [9.734, 8.0, 9.557], [10.316, 1.072, 11.668], [3.386, 0.126, 6.802], [1.937, 1.787, 10.28], [0.771, 5.067, 9.797], [2.026, 5.938, 5.966], [8.52, 5.942, 10.905], [0.002, 6.814, 16.669], [6.726, 3.694, 8.998], [6.88, 1.986, 5.109], [7.811, 8.13, 5.344], [4.512, 8.522, 8.79], [0.859, 4.606, 8.261], [0.892, 0.016, 14.452], [1.462, 1.361, 15.19], [1.22, 8.806, 6.455], [1.256, 5.671, 11.26], [5.19, 5.371, 10.325], [9.922, 4.499, 5.718], [8.8, 5.603, 5.323], [1.813, 5.718, 7.567], [5.887, 7.891, 8.271], [9.388, 7.253, 11.036], [0.759, 4.664, 12.348], [7.346, 1.108, 9.531], [4.932, 5.23, 7.722], [3.539, 5.602, 5.5], [1.115, 9.601, 10.717], [2.769, 1.237, 16.153], [0.9, 5.006, 5.202], [5.078, 9.821, 9.716], [0.323, 9.147, 9.284], [7.438, 8.823, 9.9], [6.635, 0.007, 11.782], [4.967, 3.49, 5.808], [1.839, 7.519, 5.713], [3.287, 8.819, 16.798], [8.409, 1.913, 5.685], [7.998, 6.759, 7.56], [3.024, 1.074, 8.046], [6.241, 5.195, 22.376], [7.353, 3.445, 22.085], [7.283, 1.787, 18.264], [10.074, 10.443, 21.888], [0.742, 1.694, 20.12], [7.684, 1.696, 23.899], [5.978, 5.148, 20.195], [4.875, 1.693, 23.851], [10.073, 3.438, 21.884], [3.577, 10.442, 23.474], [6.037, 3.487, 18.258], [2.105, 10.442, 22.082], [7.354, 10.447, 22.086], [2.12, 5.1, 18.515], [0.989, 1.692, 22.365], [0.624, 3.528, 18.206], [0.991, 8.692, 22.367], [2.433, 8.693, 23.897], [2.432, 1.695, 23.891], [8.829, 3.442, 23.472], [0.991, 5.191, 22.366], [9.818, 3.482, 19.788], [8.637, 1.742, 19.907], [8.549, 3.466, 18.077], [6.242, 8.697, 22.374], [9.484, 6.659, 15.342], [10.109, 6.928, 19.8], [3.781, 6.045, 17.972], [4.825, 10.445, 21.892], [4.58, 6.764, 19.635], [2.007, 8.872, 18.24], [8.828, 10.445, 23.474], [7.686, 5.194, 23.902], [1.669, 1.739, 18.146], [10.127, 1.693, 23.844], [4.875, 5.194, 23.85], [2.103, 6.942, 22.084], [6.239, 1.696, 22.375], [3.4, 5.15, 20.226], [3.134, 3.138, 18.554], [3.578, 6.942, 23.476], [3.575, 3.442, 23.475], [9.819, 10.427, 19.802], [10.072, 6.941, 21.884], [4.875, 8.692, 23.847], [6.312, 6.937, 18.415], [2.432, 5.192, 23.896], [8.544, 10.171, 13.959], [5.65, 1.654, 20.12], [8.831, 6.943, 23.475], [7.685, 8.699, 23.901], [0.485, 8.345, 16.688], [4.677, 3.552, 19.787], [3.072, 0.36, 18.745], [4.824, 6.943, 21.891], [10.127, 5.191, 23.841], [4.824, 3.443, 21.892], [2.104, 3.444, 22.079], [10.127, 8.688, 23.843], [9.408, 6.493, 17.89], [0.681, 8.818, 20.266], [6.025, 8.789, 20.224], [0.569, 10.43, 18.187], [7.187, 8.741, 18.495], [0.718, 5.102, 20.235], [7.353, 6.946, 22.091], [4.641, 10.282, 19.812], [7.3, 5.144, 18.452], [7.709, 8.265, 16.511], [8.735, 8.516, 19.756], [1.447, 2.626, 14.231], [8.68, 5.235, 19.958], [9.401, 10.195, 16.135], [10.225, 9.698, 12.826], [3.524, 8.514, 19.671], [7.624, 1.623, 16.311], [5.799, 10.356, 18.062], [2.854, 5.904, 11.421], [8.384, 10.444, 18.245], [6.871, 5.323, 12.456], [1.351, 6.993, 18.72], [0.037, 2.894, 12.799], [5.603, 10.142, 14.54], [6.088, 3.432, 12.921], [9.674, 3.888, 16.027], [8.882, 3.222, 13.948], [7.088, 6.998, 14.248], [4.446, 10.353, 16.275], [0.999, 5.542, 16.574], [7.484, 5.428, 16.38], [6.679, 8.886, 13.186], [6.921, 1.666, 13.873]]}, "structure_after_r2SCAN": {"cell_angstrom": [10.5, 10.5, 29.0], "elements": "Si O Si Si Si O O O O Si O O Si O O O O O Si O O Si O O Si Si O Si O Si O O O O Si O O Si O Si O O O Si Si O Si Si Si O Si O O O Si O O O O O O O O Si O O O O O Si O O Hf O Hf O O O O O O Hf O O O Hf Hf O Hf O O Hf Hf Hf O O Hf O Hf O O Hf Hf Hf O Hf O O O Hf O O Hf Hf Hf O O O O O O Hf O O Hf O O O O O O O O O O Hf O O Hf Hf O O O O Pm Lu O O O O O Pm O Lu O O Pm O O Lu O O Lu Pm", "tags": "00001001110001000001110011011001110110111000011011000011100110111100100022121212221221212222211121112112212222112212212112211122222111111211111111111111111111111111", "positions_angstrom": [[8.664, 9.329, 6.092], [10.185, 8.838, 6.031], [7.684, 6.596, 5.945], [7.259, 2.282, 8.371], [6.636, 10.219, 10.229], [2.057, 10.131, 6.013], [5.978, 1.662, 7.577], [8.731, 8.084, 12.106], [5.206, 7.186, 12.007], [2.71, 2.323, 8.968], [9.453, 3.037, 5.098], [3.985, 9.291, 7.488], [4.941, 5.082, 6.118], [10.349, 0.13, 9.112], [10.035, 4.465, 7.347], [1.264, 8.725, 8.077], [8.048, 9.364, 7.612], [1.68, 3.224, 8.144], [7.469, 8.053, 8.412], [0.303, 1.289, 16.26], [3.676, 7.499, 9.676], [7.799, 6.318, 15.583], [6.226, 5.941, 5.602], [8.746, 0.332, 5.482], [5.189, 4.318, 9.042], [4.204, 6.568, 10.923], [8.416, 2.32, 7.256], [0.725, 0.577, 10.425], [4.036, 3.188, 9.316], [5.539, 1.998, 6.032], [4.389, 0.881, 5.761], [0.4, 6.906, 11.613], [9.762, 7.842, 9.573], [10.317, 0.868, 11.717], [3.386, 0.126, 6.802], [1.877, 1.707, 10.264], [0.757, 5.033, 9.806], [2.026, 5.938, 5.966], [8.481, 5.757, 10.864], [-0.066, 6.242, 16.618], [6.707, 3.69, 8.985], [6.88, 1.986, 5.109], [7.811, 8.13, 5.344], [4.512, 8.522, 8.79], [0.859, 4.606, 8.261], [0.843, -0.585, 14.56], [1.454, 0.809, 15.156], [1.22, 8.806, 6.455], [1.253, 5.545, 11.302], [5.158, 5.319, 10.326], [9.922, 4.499, 5.718], [8.8, 5.603, 5.323], [1.813, 5.718, 7.567], [5.887, 7.891, 8.271], [9.352, 7.06, 11.03], [0.882, 4.455, 12.359], [7.334, 1.104, 9.544], [4.932, 5.23, 7.722], [3.539, 5.602, 5.5], [1.161, 9.469, 10.696], [2.705, 0.676, 16.2], [0.9, 5.006, 5.202], [5.103, 9.803, 9.734], [0.308, 9.033, 9.304], [7.476, 8.805, 9.888], [6.711, -0.118, 11.83], [4.967, 3.49, 5.808], [1.839, 7.519, 5.713], [3.217, 8.321, 16.739], [8.409, 1.913, 5.685], [7.998, 6.759, 7.56], [3.024, 1.074, 8.046], [6.122, 4.626, 22.338], [7.234, 2.876, 22.048], [7.196, 1.226, 18.236], [9.955, 9.873, 21.85], [0.631, 1.125, 20.084], [7.565, 1.127, 23.862], [5.891, 4.584, 20.154], [4.756, 1.123, 23.814], [9.954, 2.869, 21.846], [3.458, 9.873, 23.437], [5.942, 2.928, 18.215], [1.986, 9.872, 22.045], [7.236, 9.878, 22.048], [2.044, 4.545, 18.488], [0.871, 1.123, 22.327], [0.517, 2.979, 18.179], [0.872, 8.123, 22.33], [2.314, 8.124, 23.86], [2.313, 1.126, 23.853], [8.71, 2.873, 23.435], [0.872, 4.622, 22.328], [9.713, 2.93, 19.766], [8.535, 1.178, 19.873], [8.44, 2.92, 18.076], [6.123, 8.127, 22.336], [9.423, 6.029, 15.299], [10.027, 6.36, 19.751], [3.721, 5.461, 17.936], [4.706, 9.876, 21.854], [4.504, 6.206, 19.593], [1.924, 8.332, 18.167], [8.71, 9.875, 23.437], [7.567, 4.624, 23.864], [1.587, 1.197, 18.104], [10.008, 1.124, 23.806], [4.757, 4.625, 23.813], [1.984, 6.373, 22.046], [6.12, 1.126, 22.337], [3.313, 4.601, 20.195], [3.038, 2.581, 18.536], [3.459, 6.372, 23.438], [3.456, 2.873, 23.437], [9.744, 9.868, 19.748], [9.953, 6.372, 21.846], [4.756, 8.123, 23.81], [6.237, 6.396, 18.379], [2.313, 4.623, 23.859], [8.544, 9.832, 14.001], [5.552, 1.096, 20.089], [8.712, 6.374, 23.438], [7.566, 8.13, 23.864], [0.35, 7.792, 16.675], [4.59, 2.994, 19.746], [2.936, -0.199, 18.784], [4.705, 6.374, 21.853], [10.008, 4.621, 23.803], [4.705, 2.873, 21.854], [1.985, 2.875, 22.042], [10.008, 8.118, 23.806], [9.366, 5.833, 17.843], [0.589, 8.271, 20.214], [5.948, 8.243, 20.178], [0.462, 9.908, 18.095], [7.109, 8.199, 18.431], [0.627, 4.538, 20.203], [7.234, 6.377, 22.053], [4.546, 9.719, 19.776], [7.199, 4.6, 18.414], [7.715, 7.73, 16.459], [8.658, 7.934, 19.662], [1.709, 1.897, 14.031], [8.579, 4.688, 19.934], [9.364, 9.728, 16.14], [10.216, 9.431, 12.819], [3.453, 7.946, 19.587], [7.596, 1.1, 16.293], [5.717, 9.822, 18.019], [2.835, 5.885, 11.413], [8.312, 9.895, 18.197], [6.783, 5.159, 12.296], [1.282, 6.439, 18.684], [0.212, 2.638, 12.871], [5.637, 9.861, 14.511], [6.476, 3.18, 12.88], [9.59, 3.41, 16.169], [9.123, 2.602, 14.138], [7.086, 6.581, 14.15], [4.42, 9.854, 16.216], [0.944, 4.973, 16.518], [7.37, 4.926, 16.328], [6.697, 8.621, 13.167], [7.101, 1.347, 13.91]]}, "notes_on_the_results": {"known_limit": "Where our DFT code holds a lanthanide's 4f shell in the core, it uses pslibrary's PAW files with an added f projector. That projector was set by agreement with VASP, so a repeat in VASP isn't wholly independent. "}, "run_times": ["melt and quench of 2 cells with the learned potential PET-MAD, 64 runs (164 atoms): 2,799 to 5,466 s each on 4 vCPUs (AMD EPYC, Intel Xeon).", "r²SCAN relaxation in our DFT code, 128 runs (164 atoms): 192 to 1,588 s each on 16 vCPUs (AMD EPYC, Intel Xeon).", "HSE06 single point in our DFT code, 4 runs (164 atoms): 889 to 1,066 s each on 16 vCPUs (Intel Xeon)."]}